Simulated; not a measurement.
{"formula": "C16H8F3I3N2", "space_group": "Pc", "property": "electric field gradients and quadrupole couplings", "method": {"name": "r²SCAN+rVV10", "program": "dft", "known_error": "In our tests on 74 crystals, 83 quadrupole couplings of various elements lay typically 10% from the measured ones, and within 25% four times in five, though small ones can be far off."}, "notes": ["The gradients are for atoms at rest. Vzz is the tensor's principal value of largest size. A coupling is the size of eQVzz/h, for the isotope's tabulated quadrupole moment Q (Stone, IAEA, INDC(NDS)-0833, 2021). A site's number counts its element's sites in the structure's order.", "Spin–orbit coupling is left out, which can move the gradients at and beside I. In our tests it moved some heavy elements' by next to nothing, and Bi's in Bi₂Se₃ by over half.", "Our tests had no ²H, and no ¹⁴N in a molecule. Where water or a CH₃, NH₃ or NH₄ group turns, a measured coupling is an average, and can be far smaller.", "The remaining notes are on the crystal's structure and ground state.", "In a crystal of molecules, the gap in r²SCAN+rVV10 was typically 35 to 45% narrower than by G₀W₀ in our tests."], "caution": "Some of these results are doubtful; see the notes after them.", "values": {"sites": {"C1": {"Vzz_1e21_V_per_m2": 3.36, "asymmetry": 0.31}, "C2": {"Vzz_1e21_V_per_m2": 2.83, "asymmetry": 0.13}, "C3": {"Vzz_1e21_V_per_m2": 3.62, "asymmetry": 0.94}, "C4": {"Vzz_1e21_V_per_m2": 2.88, "asymmetry": 0.11}, "C5": {"Vzz_1e21_V_per_m2": 3.29, "asymmetry": 0.34}, "C6": {"Vzz_1e21_V_per_m2": 2.05, "asymmetry": 0.57}, "C7": {"Vzz_1e21_V_per_m2": 3.07, "asymmetry": 0.62}, "C8": {"Vzz_1e21_V_per_m2": -1.32, "asymmetry": 0.44}, "C9": {"Vzz_1e21_V_per_m2": 2.79, "asymmetry": 0.14}, "C10": {"Vzz_1e21_V_per_m2": 3.72, "asymmetry": 0.83}, "C11": {"Vzz_1e21_V_per_m2": 3.12, "asymmetry": 0.63}, "C12": {"Vzz_1e21_V_per_m2": 3.02, "asymmetry": 0.64}, "C13": {"Vzz_1e21_V_per_m2": 2.86, "asymmetry": 0.11}, "C14": {"Vzz_1e21_V_per_m2": 3.18, "asymmetry": 0.64}, "C15": {"Vzz_1e21_V_per_m2": -1.38, "asymmetry": 0.76}, "C16": {"Vzz_1e21_V_per_m2": 3.75, "asymmetry": 0.8}, "H1": {"Vzz_1e21_V_per_m2": 2.87, "asymmetry": 0.07, "isotope": "2H", "quadrupole_coupling_size_MHz": 0.199, "highest_NQR_line_MHz": 0.152}, "H2": {"Vzz_1e21_V_per_m2": 2.79, "asymmetry": 0.07, "isotope": "2H", "quadrupole_coupling_size_MHz": 0.193, "highest_NQR_line_MHz": 0.148}, "H3": {"Vzz_1e21_V_per_m2": 2.86, "asymmetry": 0.06, "isotope": "2H", "quadrupole_coupling_size_MHz": 0.198, "highest_NQR_line_MHz": 0.151}, "H4": {"Vzz_1e21_V_per_m2": 2.77, "asymmetry": 0.07, "isotope": "2H", "quadrupole_coupling_size_MHz": 0.191, "highest_NQR_line_MHz": 0.147}, "H5": {"Vzz_1e21_V_per_m2": 2.77, "asymmetry": 0.07, "isotope": "2H", "quadrupole_coupling_size_MHz": 0.192, "highest_NQR_line_MHz": 0.147}, "H6": {"Vzz_1e21_V_per_m2": 2.85, "asymmetry": 0.06, "isotope": "2H", "quadrupole_coupling_size_MHz": 0.197, "highest_NQR_line_MHz": 0.151}, "H7": {"Vzz_1e21_V_per_m2": 2.76, "asymmetry": 0.08, "isotope": "2H", "quadrupole_coupling_size_MHz": 0.191, "highest_NQR_line_MHz": 0.147}, "H8": {"Vzz_1e21_V_per_m2": 2.83, "asymmetry": 0.07, "isotope": "2H", "quadrupole_coupling_size_MHz": 0.196, "highest_NQR_line_MHz": 0.15}, "N1": {"Vzz_1e21_V_per_m2": -8.71, "asymmetry": 0.31, "isotope": "14N", "quadrupole_coupling_size_MHz": 4.31, "highest_NQR_line_MHz": 3.56}, "N2": {"Vzz_1e21_V_per_m2": -8.5, "asymmetry": 0.3, "isotope": "14N", "quadrupole_coupling_size_MHz": 4.2, "highest_NQR_line_MHz": 3.46}, "I1": {"Vzz_1e21_V_per_m2": 125, "asymmetry": 0.08, "Vzz_axis": "towards a neighbouring C", "isotope": "127I", "quadrupole_coupling_size_MHz": 2082, "highest_NQR_line_MHz": 624}, "I2": {"Vzz_1e21_V_per_m2": 132, "asymmetry": 0.06, "Vzz_axis": "towards a neighbouring C", "isotope": "127I", "quadrupole_coupling_size_MHz": 2201, "highest_NQR_line_MHz": 660}, "I3": {"Vzz_1e21_V_per_m2": 130, "asymmetry": 0.05, "Vzz_axis": "towards a neighbouring C", "isotope": "127I", "quadrupole_coupling_size_MHz": 2158, "highest_NQR_line_MHz": 647}, "F1": {"Vzz_1e21_V_per_m2": 27.7, "asymmetry": 0.2}, "F2": {"Vzz_1e21_V_per_m2": 27.8, "asymmetry": 0.19}, "F3": {"Vzz_1e21_V_per_m2": 27.6, "asymmetry": 0.22}}}, "structure": {"cell": {"a": 4.036, "b": 8.908, "c": 23.957, "beta": 96.66}, "sites": [["C", "2a", 0, 0.0492, 0], ["C", "2a", -0.0035, 0.0733, 0.9423], ["C", "2a", 0.028, 0.3863, 0.269], ["C", "2a", 0.0742, 0.2285, 0.4977], ["C", "2a", 0.1254, 0.0923, 0.5261], ["C", "2a", 0.1701, 0.0834, 0.2665], ["C", "2a", 0.193, 0.3597, 0.524], ["C", "2a", 0.2341, 0.3257, 0.3138], ["C", "2a", 0.2988, 0.0958, 0.5801], ["C", "2a", 0.3007, 0.1734, 0.3112], ["C", "2a", 0.4134, 0.2322, 0.6024], ["C", "2a", 0.7547, 0.2934, 0.005], ["C", "2a", 0.8782, 0.1638, 0.0318], ["C", "2a", 0.8726, 0.2075, 0.9194], ["C", "2a", 0.8916, 0.3034, 0.223], ["C", "2a", 0.9674, 0.1516, 0.2228], ["H", "2a", 0.095, -0.0099, 0.9157], ["H", "2a", 0.1516, 0.4665, 0.5025], ["H", "2a", 0.3496, -0.0063, 0.6041], ["H", "2a", 0.5541, 0.2373, 0.6439], ["H", "2a", 0.6554, 0.3832, 0.0288], ["H", "2a", 0.8726, 0.1519, 0.0767], ["H", "2a", 0.8701, 0.2297, 0.8747], ["H", "2a", 0.9372, 0.234, 0.456], ["N", "2a", 0.3605, 0.3629, 0.5754], ["N", "2a", 0.7516, 0.3159, 0.9498], ["I", "2a", 0.2796, 0.1443, 0.7654], ["I", "2a", 0.4551, 0.4657, 0.3785], ["I", "2a", 0.6249, 0.4164, 0.1551], ["F", "2a", 0.5023, 0.1104, 0.3532], ["F", "2a", 0.8455, 0.068, 0.1786], ["F", "2a", 0.9634, 0.4664, 0.7696]], "relaxed_in": "r²SCAN+rVV10", "starting_structure": "a measured one from the Crystallography Open Database"}, "ground_state": {"method": "r²SCAN+rVV10", "program": "dft", "energy_above_hull_meV_per_atom": 365, "magnetic_order": "none"}, "notes_on_the_results": {"notes": ["By Löwdin's projections, I1's p orbital along the axis of Vzz holds 1.03 electrons, and the two across it 1.94 each on average; I2's p orbital along the axis of Vzz holds 0.98 electrons, and the two across it 1.94 each on average; I3's p orbital along the axis of Vzz holds 0.99 electrons, and the two across it 1.94 each on average. These counts move charge from anions to cations, so they compare only between sites with like neighbours, and to about 0.03 electron. In our tests such counts followed large changes of a gradient, but not always those of about 10%.", "Where the asymmetry is near 1, Vzz's sign and axis say little."]}, "run_times": {"this_property": ["r²SCAN+rVV10 single point with electric field gradients (64 atoms, 54 k-points): 74 s on 16 vCPUs (Intel Xeon).", "r²SCAN+rVV10 single point (64 atoms, 54 k-points): 48 s on 16 vCPUs (AMD EPYC).", "Together these used 33 vCPU-minutes."]}}